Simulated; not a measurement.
{"formula": "CaBi2", "space_group": "Cmcm", "property": "sound speeds, the Debye temperature, and rough estimates of the thermal conductivity", "method": {"name": "Christoffel's equation for sound, starting from the crystal as relaxed in vdW-DF3-opt2", "program": "VASP 6.6.1", "run_in": "vdW-DF3-opt2", "by_quantity": ["Debye temperature, longitudinal speed of sound, transverse speed of sound: vdW-DF3-opt2, from the elastic constants"], "in_general": "The elastic constants, from strained cells in the ground state's own method, give the speeds and the Debye temperature. Cahill's model gives the conductivity of a glass, and Slack's formula a rough one for the crystal, with no scattering calculated and the anharmonicity guessed from Poisson's ratio. In our test on 51 measured crystals, with r²SCAN's elastic constants, Slack's was typically off by a factor of 2.6, either way. The ground state's own program gives the stresses. Our own scripts fit the elastic constants to them, and apply the published formulas."}, "structure": {"cell": {"a": 4.732, "b": 17.013, "c": 4.538}, "sites": [["Ca", "4c", 0, 0.0987, 0.25], ["Bi", "4c", 0, 0.4343, 0.25], ["Bi", "4c", 0, 0.7419, 0.25]], "relaxed_in": "vdW-DF3-opt2", "starting_structure": "a measured one from the Crystallography Open Database"}, "values": {"longitudinal_sound_speed_of_a_polycrystal_in_km/s": 2.87, "shear_sound_speed_of_a_polycrystal_in_km/s": 1.55, "Debye_mean_of_the_sound_speeds_in_km/s": 1.71, "highest_sound_speed_in_any_direction_in_km/s": 3.28, "lowest_sound_speed_in_any_direction_in_km/s": 1.25, "acoustic_impedance_of_a_polycrystal_in_MRayl": 23.9, "Debye_temperature_from_the_elastic_constants_in_K": 163, "least_lattice_thermal_conductivity_at_300_K_by_Cahill's_model_in_W/(m_K)": 0.33, "lattice_thermal_conductivity_at_300_K_by_Slack's_formula_in_W/(m_K)": null}, "notes_on_the_results": {"notes": ["Sound, from the elastic constants by VASP's vdW-DF3-opt2: in a polycrystal 2.87 km/s lengthwise and 1.55 in shear, from a bulk modulus of 42.0 GPa, a shear modulus of 19.9 GPa and a density of 8.33 g/cm³. Its acoustic impedance is 23.9 MRayl.", "The three waves' speeds in km/s are 2.95, 1.96 and 1.38 along a; 2.67, 1.59 and 1.38 along b; 2.88, 1.96 and 1.59 along c. Over all directions they range from 1.25 to 3.28.", "Debye temperature: 163 K, from a mean speed of 1.71 km/s, which is over the single crystal's directions and weights the slowest waves most.", "Cahill's model gives 0.33 W/(m K) at 300 K for the conductivity that its lattice would have as a glass, which is roughly the least that it could have.", "In vdW-DF3-opt2 it is a metal, whose electrons carry and scatter heat, so Slack's estimate is left out."]}, "run_times": {"this_calculation": ["The learned potential PET-OMat, finite-difference Hessian to precondition DFT's relaxation, 6 runs (6 atoms): 8 to 9 s each on 4 vCPUs (Intel Xeon), summing to 49 s.", "VASP, vdW-DF3-opt2 relaxation in a fixed cell for the elastic constants, 6 runs (6 atoms, 2,940 k-points): from 48 min (3 steps) to 89 min (7 steps) on 16 vCPUs, summing to 6.3 h.", "Together these used 101 vCPU-hours."]}}